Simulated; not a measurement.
{"formula": "HgInAsSe", "space_group": "R3m", "property": "point defect", "of": {"defect": "interstitial H"}, "method": {"name": "r²SCAN+rVV10 supercell at one k-point, searched from several starting structures in PBEsol, corrected for its size, and set against HSE06's band edges", "program": "VASP 6.6.1, with our DFT code for the band edges and the permittivity, and pydefect 0.10.1 for the correction", "known_error": "Hydrogen's levels were 0.07 eV from measured ones on average in eight semiconductors; formation energies were 0.5 eV off for Schottky and Frenkel pairs, nearly all in halides, and a like calculation of neutral oxygen vacancies was 0.8 eV off; those tests had no host whose gap r²SCAN closes."}, "notes": ["Charges from +1 to −1 were calculated, in a supercell of 48 atoms whose images lie 11.4 Å apart. There, at one mean-value k-point, away from Γ, VASP relaxed eleven defect structures with PBEsol, and then, with r²SCAN+rVV10, the best at each charge that the defect held. A relaxation stops, often at its first step in the second functional, once it is predicted to gain under 4 meV more in the first or 8 meV in the second, and that gain is counted. One that runs out of steps may have up to 50 meV left. The size correction (after Kumagai and Oba) uses a static permittivity of 16.0 to 18.5 by axis, from our DFT code's perturbation theory with r²SCAN. That functional gives this crystal next to no gap, so the permittivity is a rough one, from a coarse k-mesh that avoids the points of high symmetry.", "H₂ is taken as no richer than at 1000 K and 1 bar, and all else is at 0 K."], "caution": "Some of these results are doubtful; see the notes after them.", "values": {"host_band_gap_eV": 0.2, "stable_charges": [1, 0], "transition_levels": [{"charges": "+1/0", "above_valence_band_eV": 0.2, "below_conduction_band_eV": 0.0, "kind": "shallow donor"}], "formation_energy_with_fermi_level_at_valence_band_top_eV": {"+1": 0.88, "0": 1.08}, "formation_energy_with_fermi_level_in_mid_gap_eV": 0.98, "growth_for_these_energies": {"favours_the_defect": "most", "chemical_potentials_from_elements_at_0_K_eV": {"H": -0.71}, "in_equilibrium_with": ["H₂ gas at 1000 K and 1 bar"]}}, "structure": {"cell": {"a": 4.311, "c": 21.274}, "sites": [["Hg", "3a", 0, 0, 0], ["In", "3a", 0, 0, 0.4926], ["As", "3a", 0, 0, 0.1207], ["Se", "3a", 0, 0, 0.6159]], "relaxed_in": "r²SCAN+rVV10", "starting_structure": "a calculated one, made by putting other elements into a structure from the Materials Project or the Crystallography Open Database and relaxing it with the learned potential PET-OMat"}, "ground_state": {"method": "r²SCAN+rVV10", "program": "our DFT code", "energy_above_hull_meV_per_atom": 24, "magnetic_order": "none"}, "notes_on_the_results": {"notes": ["Aligned by the mean electrostatic potential, HSE06's valence-band top lies 0.18 eV below r²SCAN+rVV10's, and its conduction-band bottom 0.03 eV above r²SCAN+rVV10's, whose gap is 0.00 eV with the supercell's settings. Since its bands meet or nearly do, r²SCAN+rVV10's edges needn't be the same states as HSE06's, so whatever rests on them is rough. Spin–orbit coupling is left out, and may narrow that gap by up to a few tenths of an eV. Unless it is said below, a deep level stays put while those edges move, so its depth changes by that edge's shift.", "The level (+1/0) is shallow: no deeper state of its electron was found by a search that began in PBEsol, and a hydrogen-like model with a calculated band mass of 0.064 free-electron masses binds it by under 0.01 eV.", "At a charge of +1, it has 1 Se at 1.48 Å.", "With the Fermi level at the valence-band top, the formation energy is 2.95 eV at a charge of −1. By these runs that charge is never stable, and in a larger cell the defect may not keep it.", "Only its likeliest places were calculated, so a lower one may have been missed. With so narrow a gap in r²SCAN the bands are far from parabolic, so the band mass is rough, and so is a shallow level's depth. Only the nearest neighbours are listed, so longer bonds may be left out.", "The remaining notes are on the crystal's structure and ground state.", "The ground state's bands, in r²SCAN+rVV10, touch or overlap only slightly, and that functional can close a real gap."]}, "run_times": {"this_property": ["Our DFT code, r²SCAN single point, 2 runs (4 atoms): 4 s (108 k-points) and 31 s (2,048 k-points) on 4 vCPUs (AMD EPYC).", "Our DFT code, r²SCAN single point with band energies, 2 runs (4 atoms, 500 k-points): 13 s (bands at 3 k-points) and 22 s (bands at 213 k-points) on 4 vCPUs (AMD EPYC).", "Our DFT code, r²SCAN single point with band energies (4 atoms, 500 k-points, bands at 663 k-points): 14 s on 16 vCPUs (AMD EPYC).", "Our DFT code, HSE06 single point (4 atoms, 196 k-points): 37 s on 16 vCPUs (AMD EPYC).", "Our DFT code, HSE06 single point with band energies, 2 runs (4 atoms, 196 k-points, bands at 3 k-points): 47 to 57 s each on 16 vCPUs (AMD EPYC).", "Our DFT code, r²SCAN single point with band energies (4 atoms, 196 k-points, bands at 4 k-points): 4 s on 4 vCPUs (AMD EPYC).", "Our DFT code, r²SCAN DFPT permittivity and Born charges with their ground state (4 atoms, 64 k-points): 82 s on 4 vCPUs (AMD EPYC).", "Our DFT code, r²SCAN DFPT Γ-point phonons with their ground state (4 atoms, 64 k-points): 3.2 min on 4 vCPUs (AMD EPYC).", "pydefect, finite-size charge corrections, 11 runs: 2 to 6 s each on 4 vCPUs (AMD EPYC), summing to 34 s.", "Its runs, timed or not, include those on the perfect crystal, and any on an element, but not those behind its hull of competing phases."]}}